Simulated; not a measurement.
{"formula": "Zn2SnO4", "space_group": "Cmmm", "property": "lattice thermal conductivity", "of": {"temperature_K": 600}, "method": {"name": "the phonons' Boltzmann equation with three-phonon, four-phonon and isotope scattering, and wave-like tunnelling between branches, on forces from r²SCAN", "program": "The DFT code, phono3py 4.13 and FourPhonon 1.3, with our own scripts for the force constants", "known_error": "In our test of r²SCAN near 300 K on 7 crystals with such strongly damped phonons, it was typically a factor of 1.4 from the measured value, and mostly too low."}, "notes": ["The crystal is taken as perfectly ordered, and any mixing of its elements on one kind of site, as in a solid solution, would usually lower the conductivity, and greatly if their masses differ widely.", "The conductivity is a mean over directions, for the perfect lattice as it is at 0 K, whether or not that survives to this temperature.", "The force constants were fitted to the forces in 148 randomly displaced supercells, with Born charges found by perturbation theory with r²SCAN.", "The strongest bonds set the cubic forces' share, which says little of a loosely held atom.", "The carriers' medians are weighted by the heat that each mode carries, and that of the free path needn't be the product of the other two. These medians follow whichever modes still carry the heat, so more scattering can raise them.", "Branches are counted from the lowest at each wavevector.", "The phonons' mesh has 1,530 wavevectors, and a listed mode's share of the heat is that of all its equivalent wavevectors together. The modes nearest Γ also stand for the longer waves that the mesh misses, so their shares, and those of the lowest frequencies, depend on the mesh. The four-phonon rates are sampled at random, so the lifetime and share of a mode that is scattered mostly that way can be far off.", "Tunnelling between branches is in the conductivity, and is left out of the shares of the heat and of the medians.", "The grains' walls are taken to scatter every phonon. The values by axis within one grain have the bulk crystal's tunnelling.", "An element's sites are numbered in the order in which the structure lists them.", "Wavevectors q are in the reciprocal axes of the conventional cell.", "The values leave out spin–orbit coupling.", "The remaining notes are on the crystal's structure and ground state.", "The gap of an oxide of Zn, Cd, In or tetravalent Sn in r²SCAN is often half the real one."], "caution": "Some of these results are doubtful; see the notes after them.", "values": {"conductivity_W_per_m_K": 5.9, "conductivity_by_axis_W_per_m_K": {"a": 5.4, "b": 4.3, "c": 7.9}, "isotopically_pure_conductivity_W_per_m_K": 5.9, "conductivity_in_100_nm_grains_W_per_m_K": 4.4, "conductivity_by_axis_within_one_100_nm_grain_W_per_m_K": {"a": 4.3, "b": 3.2, "c": 5.9}, "frequency_below_which_heat_is_carried_in_100_nm_grains_cm-1": {"50%": 92, "90%": 268}, "percent_of_heat_by_the_lowest_three_branches_in_100_nm_grains": 58, "lattice_thermal_diffusivity_mm2_per_s": 1.8, "isochoric_heat_capacity_MJ_per_m3_K": 3.3, "heat_carriers": {"median_free_path_nm": 21, "median_speed_km_per_s": 3.2, "median_lifetime_ps": 6.5, "percent_of_heat_capacity_that_carries_half_the_heat": 1.1}, "frequency_below_which_heat_is_carried_cm-1": {"50%": 70, "90%": 230}, "percent_of_heat_by_frequency_cm-1": {"0 to 50": 33, "50 to 100": 33, "100 to 150": 14, "150 to 200": 7, "200 to 250": 4, "250 to 300": 2, "300 to 350": 0, "350 to 400": 0, "400 to 450": 2, "over 450": 4}, "percent_of_heat_by_branch": {"1": 22, "2": 32, "3": 14, "4": 4, "5": 5, "6": 5, "7 to 21": 17}, "modes_that_carry_the_most_heat": [{"branch": 2, "at": "q = (0, 0, 1/17)", "equivalent_wavevectors": 2, "frequency_cm-1": 22, "speed_km_per_s": 3.8, "lifetime_ps": 110, "percent_of_heat": 3.0}, {"branch": 2, "at": "q = (0, 1/5, 0)", "equivalent_wavevectors": 2, "frequency_cm-1": 26, "speed_km_per_s": 3.3, "lifetime_ps": 78, "percent_of_heat": 2.3}, {"branch": 3, "at": "q = (0, 0, 1/17)", "equivalent_wavevectors": 2, "frequency_cm-1": 45, "speed_km_per_s": 7.2, "lifetime_ps": 21, "percent_of_heat": 2.2}, {"branch": 2, "at": "q = (0, 1/5, 1/17)", "equivalent_wavevectors": 4, "frequency_cm-1": 31, "speed_km_per_s": 3.2, "lifetime_ps": 51, "percent_of_heat": 2.1}, {"branch": 2, "at": "q = (1/9, 1/5, 1/17)", "equivalent_wavevectors": 8, "frequency_cm-1": 42, "speed_km_per_s": 3.8, "lifetime_ps": 17, "percent_of_heat": 1.7}, {"branch": 3, "at": "q = (1/9, 0, 0)", "equivalent_wavevectors": 2, "frequency_cm-1": 39, "speed_km_per_s": 5.9, "lifetime_ps": 21, "percent_of_heat": 1.6}, {"branch": 3, "at": "q = (1/9, 0, 1/17)", "equivalent_wavevectors": 4, "frequency_cm-1": 50, "speed_km_per_s": 5.9, "lifetime_ps": 12, "percent_of_heat": 1.6}, {"branch": 1, "at": "q = (1/9, 1/5, 0)", "equivalent_wavevectors": 4, "frequency_cm-1": 28, "speed_km_per_s": 3.0, "lifetime_ps": 41, "percent_of_heat": 1.5}], "heat_capacity_weighted_anharmonic_linewidth_percent_of_frequency": 5.8, "cubic_forces_at_classical_thermal_displacements_percent_of_harmonic": 24, "four_phonon_percent_of_heat_carrying_phonons_scattering": 22, "tunnelling_percent_of_conductivity": 9}, "structure": {"cell": {"a": 5.701, "b": 8.912, "c": 3.222}, "sites": [["Zn", "4i", 0, 0.163, 0], ["Sn", "2c", 0.5, 0, 0.5], ["O", "4g", 0.2533, 0, 0], ["O", "4j", 0, 0.2759, 0.5]], "relaxed_in": "r²SCAN", "starting_structure": "a guess, made by putting other elements into another crystal's structure, and relaxing or resizing it with learned potentials"}, "ground_state": {"method": "r²SCAN", "program": "dft", "energy_above_hull_meV_per_atom": 51, "magnetic_order": "none"}, "notes_on_the_results": {"notes": ["The conductivity would be 39% higher without four-phonon scattering, and 1% lower in the relaxation-time approximation.", "Our own correction for the longest sound waves, which phono3py's mesh samples poorly, gives 9% of the conductivity.", "Tunnelling isn't calculated again for the mean values without four-phonon scattering, with one isotope of each element and in grains, but is held at 0.52 W/(m K).", "By the fitted force constants, the lowest optical mode at Γ is 75 cm⁻¹, moving the atoms mostly along c, with 84% of its kinetic energy on Zn and 16% on O (16% on O2); and the lowest mode of the waves that double the cell, at q = (1/2, 1/2, 0), is 55 cm⁻¹, moving the atoms mostly along c, with 49% of its kinetic energy on Zn, 33% on Sn and 18% on O (11% on O2).", "At 600 K its phonons are strongly damped. Heat then also shifts their frequencies, which is left out, and can change the value by a third or more.", "A separate calculation of its harmonic spectrum, by frozen waves, found no imaginary mode at its own wavevectors.", "The remaining notes are on the crystal's structure and ground state.", "Another structure of this formula, one from the Materials Project in space group Imma, lies 32 meV per atom below the crystal."]}, "run_times": {"this_property": ["Drawing of randomly displaced supercells: 1 s on 4 vCPUs (AMD EPYC).", "r²SCAN single point, 148 runs: from 9 s (21 atoms, 20 k-points) to 29 s (35 atoms, 18 k-points) on 4 vCPUs (AMD EPYC), summing to 44 min.", "r²SCAN single point, 4 runs: from 9 s (21 atoms, 4×4×4 k-mesh) to 15 s (35 atoms, 36 k-points) on 16 vCPUs (AMD EPYC), summing to 48 s.", "r²SCAN DFPT permittivity and Born charges with their ground state (7 atoms, 288 k-points, further k-points of its own for the field's response): 30 s on 16 vCPUs (AMD EPYC).", "phono3py and FourPhonon, phonon Boltzmann transport with three-phonon scattering and randomly sampled four-phonon processes, after a fit of force constants to given forces (7 atoms, 1,530 three-phonon q-points): 4.0 min on 16 vCPUs (Intel Xeon).", "Together these used 4.3 vCPU-hours."]}}